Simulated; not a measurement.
{"formula": "Ba13Sn8Si6As22", "space_group": "I-42m", "property": "point defect", "of": {"defect": "Mn on Sn's site"}, "method": {"name": "r²SCAN+rVV10 supercell at one k-point, searched from several starting structures in PBEsol, corrected for its size, and set against HSE06's band edges", "program": "VASP 6.6.1, with our DFT code for the band edges and the permittivity, and pydefect 0.10.1 for the correction", "known_error": "Twenty-nine levels of Ti to Cu, nearly all in tetrahedral semiconductors, were 0.2 eV from measured ones on average, but both in gaps of over 3.5 eV were 0.8 too high; formation energies were 0.5 eV off for Schottky and Frenkel pairs, nearly all in halides, and a like calculation of neutral oxygen vacancies was 0.8 eV off."}, "notes": ["Charges from +3 to −1 were calculated, in a supercell of 49 atoms whose images lie 12.3 Å apart. There, at one mean-value k-point, away from Γ, VASP relaxed 28 defect structures with PBEsol, and then, with r²SCAN+rVV10, the best at each charge that the defect held. A relaxation stops, often at its first step in the second functional, once it is predicted to gain under 4 meV more in the first or 8 meV in the second, and that gain is counted. One that runs out of steps may have up to 50 meV left. The size correction (after Kumagai and Oba) uses a static permittivity taken as 20 to 23 by axis. In our DFT code's perturbation theory with r²SCAN a polar vibration is too near zero in frequency to fix the permittivity, and that vibration is taken as real and very soft.", "Where Mn has a partly filled d or f shell, its levels are less sure, since r²SCAN misplaces such a shell.", "Only the nearest neighbours are listed, so longer bonds may be left out."], "caution": "Some of these results are doubtful; see the notes after them.", "structure": {"cell": {"a": 14.488, "c": 13.624}, "sites": [["Ba", "2a", 0, 0, 0], ["Ba", "8i", 0.1675, 0.1675, 0.326], ["Ba", "16j", 0.1255, 0.367, 0.5844], ["Sn", "16j", 0.0497, 0.2279, 0.8334], ["Si", "4d", 0, 0.5, 0.25], ["Si", "8i", 0.0846, 0.0846, 0.5994], ["As", "4e", 0, 0, 0.2844], ["As", "8g", 0.1868, 0, 0.5], ["As", "8i", 0.1695, 0.1695, 0.9738], ["As", "8i", 0.1791, 0.1791, 0.6981], ["As", "16j", 0.0922, 0.3982, 0.3444]], "relaxed_in": "r²SCAN+rVV10", "starting_structure": "a measured one from the Crystallography Open Database"}, "values": {"host_band_gap_eV": 1.18, "stable_charges": [0], "transition_levels": [], "formation_energy_with_fermi_level_at_valence_band_top_eV": {"0": 1.07}, "formation_energy_with_fermi_level_in_mid_gap_eV": 1.07, "growth_for_these_energies": {"favours_the_defect": "most", "chemical_potentials_from_elements_at_0_K_eV": {"Mn": -0.87, "Sn": -0.15}, "in_equilibrium_with": ["solid BaSiAs₂ from Alexandria", "solid Ba₃Sn₂As₄ from the Materials Project", "solid BaMn₂As₂ from the Materials Project", "solid Ba₃Si₂As₄ from the Materials Project"]}, "unpaired_electrons": {"0": 5}}, "ground_state": {"method": "r²SCAN+rVV10", "program": "our DFT code", "energy_above_hull_meV_per_atom": 0, "magnetic_order": "none"}, "notes_on_the_results": {"notes": ["Aligned by the mean electrostatic potential, HSE06's valence-band top lies 0.15 eV below r²SCAN+rVV10's, and its conduction-band bottom 0.12 eV above r²SCAN+rVV10's, whose gap is 0.90 eV with the supercell's settings. These values leave out spin–orbit coupling, which narrows the ground state's gap by 0.02 eV. Unless it is said below, a deep level stays put while those edges move, so its depth changes by that edge's shift.", "The defect is neutral at every Fermi level, with no level in the gap.", "At a charge of 0, with five unpaired electrons and 96% of the atoms' spin on one Mn, it has 3 As at 2.45 to 2.50 Å, where Sn had 3 As at 2.72 Å, and lies 0.6 Å off the site.", "With the Fermi level at the valence-band top, the formation energy is 3.37 eV at a charge of +3. By these runs that charge is never stable, and in a larger cell the defect may not keep it.", "Elemental Mn is taken as antiferromagnetic, body-centred cubic δ-Mn. That came out below α-Mn, the real form at room temperature, in the collinear magnetic orders that we calculated.", "The remaining notes are on the crystal's structure and ground state.", "At its size, the gap in r²SCAN+rVV10 is typically 20 to 40% too narrow, by our tests, and can be under half the real one."]}, "run_times": {"this_property": ["Our DFT code, r²SCAN single point (49 atoms, 2×2×2 k-mesh): 42 s on 4 vCPUs (AMD EPYC).", "Our DFT code, r²SCAN single point (49 atoms, 3×3×3 k-mesh): 23 s on 16 vCPUs (AMD EPYC).", "Our DFT code, r²SCAN single point with band energies, 4 runs (49 atoms): from 41 s (3×3×3 k-mesh, bands at 4 k-points) to 87 s (2×2×2 k-mesh, bands at 30 k-points) on 16 vCPUs, summing to 4.3 min.", "Our DFT code, HSE06 single point with band energies (49 atoms, 4 k-points, bands at 1 k-point): 15 min on 32 vCPUs (Intel Xeon).", "Our DFT code, r²SCAN DFPT Γ-point phonons, permittivity and Born charges with their ground state (49 atoms, 3×3×3 k-mesh, further k-points of its own for the field's response): 40 min on 16 vCPUs (Intel Xeon).", "Our DFT code, r²SCAN DFPT Γ-point phonons with their ground state (49 atoms, 4×4×4 k-mesh): 44 min on 16 vCPUs (Intel Xeon).", "pydefect, finite-size charge corrections, 29 runs: 1 to 3 s each on 4 vCPUs (AMD EPYC), summing to 57 s.", "Its runs, timed or not, include those on the perfect crystal, and any on an element, but not those behind its hull of competing phases."]}}